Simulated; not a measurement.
{"material": "amorphous SiO₂/largely crystalline HfO₂ with an oxide layer of 50% Ba and 50% Bi", "family": "dipole layers between amorphous silica and largely crystalline hafnia", "design": {"dopant": "Ba", "codopant": "Bi", "share": 50}, "added_cations_1e14_per_cm2": {"Ba": 3.63, "Bi": 3.63}, "method": "Learned potentials made this structure. NEP89 quenched the two films, and PET-MAD relaxed them, and then, with every mass set to 25 u, melted the middle of the stack at 5000 K, held it at 3200 K for 4.5 ps, cooled it to 1400 K in 9 ps and then to 100 K, and relaxed it. r²SCAN at 500 eV (PAW, Γ point, dipole correction) then relaxed it for up to 12 steps, towards 0.12 eV/Å. Atoms tagged 0 stayed where the potentials put them, and those tagged 2 moved as one body. The undoped stacks' and crystalline oxides' values were calculated beforehand in the DFT code, with the same PAW files. A threshold shift is the vacuum step of a blank, which is the same stack with a layer of HfO₂, less this stack's.", "check_against_measurements": "This method missed its check: for six elements, differences between mean shifts were 0.32 V off, where 0.25 was allowed and predicting no change gives 0.44. That supports a large change's direction, and not its size. The other quantities are unchecked. No measured shift was compared for Ba. No measured shift was compared for Bi.", "limits": "There is no silicon channel, gate metal or fixed charge, and the layer was put at the interface by hand. The potentials have no explicit long-range electrostatics. PET-MAD's energies favour large dipoles more than r²SCAN's do, so it probably exaggerates differences between layers. The slab's free faces can set its gap. The melt's height is fixed by an assumed volume for each oxide, which the added thickness mostly repeats.", "note": "This is one small glass. Its step scatters from glass to glass by 0.6 to 1.2 V, depending on the layer, so only the mean of many is a prediction. A state's shares are as the DFT code divides it among the atoms, and another division would give other shares.", "zero_of_the_shifts": "The blank only adds HfO₂ to HfO₂, which should shift nothing, yet its vacuum step lies 0.26 ± 0.05 V from that of the stack with no layer, for an unknown cause. So the zero of these shifts is unsure by about that much, and those from the blank were mostly more negative than the measured ones.", "threshold_shift_of_all_cells_V": {"mean": -1.156, "standard_error": 0.077, "cells": 127, "mean_from_the_stack_with_no_layer": -0.893}, "r2SCAN": {"vacuum_step_hafnia_less_silica_eV": 0.815, "slab_gap_eV": 3.35, "highest_filled_state_shares": {"Si": 0.0, "O": 0.95, "Hf": 0.05, "Ba": 0.0, "Bi": 0.0}, "lowest_empty_state_shares": {"Si": 0.26, "O": 0.67, "Hf": 0.01, "Ba": 0.01, "Bi": 0.06}, "threshold_shift_V": -2.897, "largest_force_left_eV_per_angstrom": 0.376, "dopants": {"Ba": {"effective_coordination_number": 6.17, "oxygen_bond_angstrom": 2.749, "share_of_its_oxygens_on_Si": 0.64, "share_of_its_oxygens_on_Hf": 0.48}, "Bi": {"effective_coordination_number": 3.68, "oxygen_bond_angstrom": 2.191, "share_of_its_oxygens_on_Si": 0.5, "share_of_its_oxygens_on_Hf": 0.5}}, "Si_O_Si_bridges": 42, "oxygens_on_one_Si": 12, "O_O_bonds": 0}, "structure_from_the_learned_potentials": {"cell_angstrom": [10.5, 10.5, 30.0], "elements": "Si Si Si O O Si O Si O O O O O Si O Si O Si O O O Si O O Si O O O O O Si Si Si O Si Si O Si O O O O Si O Si O O O O O Si Si O O O Si Si O O O Si O O Si O O O O O O O O Hf O O O Hf O O O O O O O O O O O Hf Hf O O O O Hf O Hf Hf Hf Hf Hf O O O O Hf O Hf O Hf Hf O O O O Hf O O Hf O Hf Hf Hf O O Hf Hf O Hf Hf O O O O Hf O O O O O O O O O O Ba Bi O O O Ba O Bi Ba O O O O Bi Ba O Bi", "tags": "100000100111101010100010000011111100110000011010001111111110111101101000122212212212222111111221112121211212122211211122211221112212212111221221111111111111111111", "positions_angstrom": [[3.076, 8.005, 10.93], [4.351, 6.326, 9.019], [2.448, 8.462, 8.17], [2.838, 4.144, 6.33], [7.627, 9.33, 5.472], [5.653, 1.527, 7.919], [5.255, 0.683, 9.247], [7.677, 0.293, 6.166], [6.146, 0.677, 6.6], [2.306, 4.77, 13.253], [8.537, 5.57, 12.441], [3.834, 6.588, 10.564], [2.527, 8.06, 12.456], [7.079, 5.138, 6.272], [8.788, 10.182, 12.181], [1.261, 4.443, 6.58], [1.95, 4.26, 10.596], [0.442, 7.311, 6.52], [4.208, 9.205, 10.839], [1.574, 8.473, 6.786], [0.241, 3.421, 5.778], [9.214, 2.897, 6.095], [9.246, 8.841, 14.403], [8.537, 1.519, 5.436], [8.112, 7.9, 6.102], [5.745, 7.101, 8.86], [7.882, 7.853, 7.723], [10.353, 6.924, 7.971], [9.778, 3.919, 10.545], [0.651, 0.244, 11.318], [9.871, 7.289, 9.52], [9.669, 10.295, 10.823], [8.7, 7.823, 15.627], [0.345, 6.225, 10.29], [7.291, 6.694, 8.712], [4.309, 4.074, 7.008], [2.819, 0.126, 12.887], [8.547, 10.209, 13.816], [3.362, 9.729, 8.518], [4.557, 2.524, 7.321], [8.149, 4.062, 5.711], [8.451, 0.153, 7.584], [8.473, 1.536, 8.453], [9.825, 8.833, 10.065], [3.967, 10.433, 9.797], [7.405, 5.312, 7.864], [1.924, 8.29, 9.778], [3.285, 7.091, 8.084], [7.002, 2.208, 8.522], [9.685, 7.836, 5.668], [2.955, 9.183, 13.66], [8.726, 4.077, 11.886], [8.356, 6.727, 9.897], [4.277, 3.722, 11.816], [9.435, 3.212, 13.121], [8.682, 2.706, 14.51], [2.018, 0.948, 11.749], [9.062, 0.972, 9.878], [9.211, 1.069, 14.512], [4.376, 4.826, 8.443], [2.672, 3.839, 11.997], [4.178, 4.345, 17.074], [1.924, 2.412, 12.37], [0.584, 4.637, 9.825], [0.984, 4.418, 8.199], [3.002, 1.031, 10.458], [1.853, 9.305, 14.829], [9.368, 2.627, 7.693], [7.115, 2.926, 14.489], [7.318, 6.586, 5.538], [1.026, 5.926, 5.942], [5.529, 4.662, 6.083], [0.943, 9.942, 20.318], [3.821, 6.328, 22.742], [6.308, 1.082, 24.501], [3.821, 9.828, 22.744], [6.186, 2.7, 20.365], [6.351, 6.329, 22.544], [1.104, 6.324, 22.565], [5.095, 5.054, 14.331], [6.308, 4.58, 24.498], [3.509, 1.074, 24.562], [5.064, 1.004, 20.913], [8.748, 8.076, 24.564], [1.063, 4.575, 24.521], [6.308, 8.085, 24.494], [9.078, 2.821, 22.75], [7.462, 1.036, 19.946], [6.644, 9.71, 20.483], [4.417, 7.918, 19.136], [5.216, 8.267, 20.936], [10.272, 1.074, 20.914], [3.331, 0.937, 17.338], [6.35, 9.835, 22.54], [2.36, 6.326, 24.145], [3.086, 6.546, 19.823], [1.212, 6.091, 20.422], [3.792, 0.591, 19.293], [10.196, 1.073, 23.044], [0.714, 2.841, 20.29], [7.601, 9.826, 24.129], [2.574, 6.637, 15.225], [1.105, 9.826, 22.564], [2.211, 4.207, 19.888], [5.137, 4.393, 20.823], [2.36, 2.824, 24.144], [0.064, 9.536, 18.651], [10.193, 4.573, 23.047], [7.991, 8.461, 19.914], [7.601, 6.326, 24.131], [2.36, 9.826, 24.145], [9.078, 9.824, 22.748], [0.184, 7.934, 20.743], [5.415, 9.776, 18.85], [6.353, 2.824, 22.542], [10.248, 4.822, 17.235], [6.345, 1.39, 16.836], [4.608, 2.608, 18.967], [7.601, 2.823, 24.131], [3.508, 8.076, 24.561], [4.939, 4.578, 23.025], [3.183, 4.743, 15.159], [4.06, 4.785, 19.182], [1.105, 2.82, 22.562], [3.824, 2.827, 22.746], [9.396, 7.79, 18.743], [4.62, 2.331, 16.829], [2.059, 1.286, 19.964], [4.938, 8.079, 23.023], [4.941, 1.078, 23.024], [7.234, 3.37, 18.772], [1.064, 8.077, 24.522], [8.747, 4.573, 24.562], [5.331, 6.248, 18.594], [10.194, 8.076, 23.047], [7.103, 7.518, 15.337], [10.372, 3.195, 18.475], [10.386, 4.618, 20.945], [1.065, 1.077, 24.522], [8.751, 1.072, 24.563], [9.662, 6.51, 15.607], [9.078, 6.325, 22.752], [3.507, 4.577, 24.56], [4.477, 9.035, 14.114], [6.977, 10.228, 14.111], [0.3, 6.49, 13.315], [5.91, 5.193, 12.424], [8.734, 5.965, 18.021], [3.978, 8.281, 17.095], [0.631, 6.351, 18.486], [5.496, 1.663, 13.054], [1.422, 4.316, 16.165], [8.178, 1.677, 17.996], [1.242, 1.645, 15.763], [3.679, 2.608, 15.081], [9.291, 3.361, 15.895], [7.189, 3.524, 11.643], [8.743, 8.639, 17.01], [1.971, 8.028, 16.6], [6.752, 5.185, 16.558], [2.81, 9.329, 19.638], [5.795, 9.223, 15.794]]}, "structure_after_r2SCAN": {"cell_angstrom": [10.5, 10.5, 30.0], "elements": "Si Si Si O O Si O Si O O O O O Si O Si O Si O O O Si O O Si O O O O O Si Si Si O Si Si O Si O O O O Si O Si O O O O O Si Si O O O Si Si O O O Si O O Si O O O O O O O O Hf O O O Hf O O O O O O O O O O O Hf Hf O O O O Hf O Hf Hf Hf Hf Hf O O O O Hf O Hf O Hf Hf O O O O Hf O O Hf O Hf Hf Hf O O Hf Hf O Hf Hf O O O O Hf O O O O O O O O O O Ba Bi O O O Ba O Bi Ba O O O O Bi Ba O Bi", "tags": "100000100111101010100010000011111100110000011010001111111110111101101000122212212212222111111221112121211212122211211122211221112212212111221221111111111111111111", "positions_angstrom": [[3.096, 7.932, 10.912], [4.351, 6.326, 9.019], [2.448, 8.462, 8.17], [2.838, 4.144, 6.33], [7.627, 9.33, 5.472], [5.653, 1.527, 7.919], [5.345, 0.571, 9.188], [7.677, 0.293, 6.166], [6.146, 0.677, 6.6], [2.734, 4.575, 13.091], [8.524, 5.334, 12.387], [3.821, 6.509, 10.548], [2.544, 7.979, 12.42], [7.079, 5.138, 6.272], [9.104, 10.109, 12.09], [1.261, 4.443, 6.58], [2.06, 4.284, 10.507], [0.442, 7.311, 6.52], [4.298, 9.056, 10.774], [1.574, 8.473, 6.786], [0.241, 3.421, 5.778], [9.214, 2.897, 6.095], [9.567, 8.761, 14.286], [8.537, 1.519, 5.436], [8.112, 7.9, 6.102], [5.745, 7.101, 8.86], [7.882, 7.853, 7.723], [10.353, 6.924, 7.971], [9.904, 3.808, 10.526], [0.811, 0.263, 10.889], [9.88, 7.251, 9.514], [9.791, 10.272, 10.667], [9.068, 7.73, 15.488], [0.346, 6.182, 10.281], [7.291, 6.694, 8.712], [4.309, 4.074, 7.008], [2.479, 0.013, 12.976], [8.789, 10.057, 13.69], [3.362, 9.729, 8.518], [4.557, 2.524, 7.321], [8.149, 4.062, 5.711], [8.451, 0.153, 7.584], [8.473, 1.536, 8.453], [9.851, 8.825, 9.9], [4.079, 10.321, 9.79], [7.405, 5.312, 7.864], [1.941, 8.254, 9.773], [3.285, 7.091, 8.084], [7.002, 2.208, 8.522], [9.685, 7.836, 5.668], [3.033, 9.086, 13.611], [8.793, 3.859, 11.81], [8.361, 6.707, 9.89], [4.446, 3.46, 11.462], [9.396, 2.951, 13.038], [8.832, 2.412, 14.488], [2.05, 0.874, 11.688], [9.04, 0.967, 9.857], [9.432, 0.864, 14.464], [4.376, 4.826, 8.443], [2.889, 3.683, 11.783], [4.841, 3.878, 16.699], [1.95, 2.378, 12.172], [0.649, 4.608, 9.82], [0.984, 4.418, 8.199], [3.277, 0.914, 10.617], [2.161, 8.953, 14.949], [9.368, 2.627, 7.693], [7.218, 2.524, 14.658], [7.318, 6.586, 5.538], [1.026, 5.926, 5.942], [5.529, 4.662, 6.083], [1.802, 9.329, 19.904], [4.629, 5.679, 22.315], [7.116, 0.433, 24.074], [4.629, 9.179, 22.317], [7.023, 2.112, 19.942], [7.159, 5.68, 22.117], [1.912, 5.675, 22.138], [5.505, 4.797, 13.998], [7.116, 3.93, 24.072], [4.317, 0.425, 24.135], [5.842, 0.411, 20.435], [9.556, 7.427, 24.138], [1.871, 3.926, 24.094], [7.116, 7.436, 24.067], [9.886, 2.172, 22.323], [8.274, 0.377, 19.576], [7.385, 9.096, 20.088], [5.161, 7.32, 18.749], [5.977, 7.643, 20.516], [11.138, 0.435, 20.493], [4.352, 0.441, 16.768], [7.158, 9.186, 22.113], [3.168, 5.676, 23.718], [3.796, 5.96, 19.345], [1.968, 5.463, 20.034], [4.66, 0.078, 18.744], [11.004, 0.424, 22.618], [1.553, 2.2, 19.915], [8.409, 9.177, 23.702], [2.96, 6.202, 15.035], [1.913, 9.177, 22.137], [3.009, 3.601, 19.533], [5.923, 3.748, 20.421], [3.168, 2.175, 23.718], [0.89, 8.921, 18.248], [11.001, 3.924, 22.62], [8.798, 7.851, 19.742], [8.409, 5.677, 23.705], [3.168, 9.176, 23.718], [9.886, 9.175, 22.321], [0.988, 7.334, 20.336], [6.2, 9.136, 18.395], [7.161, 2.175, 22.115], [10.77, 4.204, 17.11], [7.106, 0.618, 16.63], [5.492, 2.092, 18.453], [8.409, 2.173, 23.704], [4.316, 7.426, 24.134], [5.747, 3.929, 22.598], [3.656, 4.333, 14.951], [4.838, 4.189, 18.81], [1.913, 2.17, 22.136], [4.632, 2.178, 22.319], [10.084, 7.248, 18.454], [5.602, 1.975, 16.272], [2.858, 0.706, 19.331], [5.746, 7.43, 22.596], [5.749, 0.429, 22.598], [8.145, 2.722, 18.407], [1.872, 7.428, 24.095], [9.555, 3.923, 24.136], [6.12, 5.656, 18.28], [11.002, 7.427, 22.62], [7.477, 7.454, 15.2], [11.15, 2.493, 18.1], [11.157, 3.968, 20.504], [1.873, 0.428, 24.095], [9.559, 0.423, 24.136], [9.956, 6.395, 15.378], [9.886, 5.676, 22.326], [4.315, 3.928, 24.133], [4.614, 9.167, 13.772], [7.207, 10.07, 13.812], [0.624, 6.072, 13.289], [6.1, 5.025, 12.077], [9.342, 5.472, 17.796], [4.659, 7.636, 16.714], [1.294, 5.748, 18.131], [5.706, 1.356, 12.632], [1.866, 3.816, 15.86], [8.967, 0.939, 17.643], [1.955, 1.143, 15.834], [4.264, 2.244, 14.736], [9.554, 3.178, 15.717], [7.306, 3.288, 11.431], [9.176, 8.365, 16.959], [2.561, 7.501, 16.554], [7.363, 5.056, 16.132], [3.635, 8.802, 19.166], [6.046, 9.088, 15.582]]}, "run_times": ["melt and quench of 2 cells with the learned potential PET-MAD, 64 runs (162 atoms): 2,281 to 5,493 s each on 4 vCPUs (AMD EPYC, Intel Xeon).", "r²SCAN relaxation, 128 runs (162 atoms): 98 to 1,058 s each on 16 vCPUs (AMD EPYC, Intel Xeon).", "HSE06 single point, 4 runs (162 atoms): 398 to 1,083 s each on 16 vCPUs (AMD EPYC, Intel Xeon)."]}